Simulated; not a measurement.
{"formula": "Rb6SnCl8", "space_group": "R-3", "property": "band gap", "method": {"name": "HSE06, without phonons or spin–orbit coupling, but for the values that name the coupling", "program": "dft"}, "notes": ["The change that spin–orbit coupling makes to the gap is from HSE06 made self-consistent with it.", "Coordinates of k are in the reciprocal axes of the conventional cell."], "structure": {"cell": {"a": 9.484, "c": 19.081}, "sites": [["Rb", "18f", 0.0161, 0.4047, 0.9197], ["Sn", "3a", 0, 0, 0], ["Cl", "6c", 0, 0, 0.3421], ["Cl", "18f", 0.0085, 0.2518, 0.0846]], "relaxed_in": "r²SCAN+rVV10", "starting_structure": "a calculated one from the Alexandria database"}, "values": {"band_gap_eV": 4.72, "gap_type": "indirect", "valence_top_at": "zone-boundary point k = (0, 0, 1.5)", "conduction_bottom_at": "zone-boundary point k = (0.5, 0, 0.5)", "least_direct_gap_eV": 4.77, "least_direct_gap_at": "zone-boundary point k = (0, 0, 1.5)", "band_gap_with_spin_orbit_eV": 4.58, "least_direct_gap_with_spin_orbit_eV": 4.64}, "ground_state": {"method": "r²SCAN+rVV10", "program": "dft", "energy_above_hull_meV_per_atom": 35, "band_gap_eV": 4.12, "band_gap_with_spin_orbit_eV": 3.99, "magnetic_order": "none"}, "notes_on_the_results": {"on_the_method": {"known_error": "In our tests on ten ionic halides to which it gave 4 to 6 eV, HSE06 was 1.1 to 2.6 eV narrower than the measured band gap."}}, "run_times": {"this_property": ["HSE06 single point with band energies, 2 runs (15 atoms): 10 s (9 k-points, bands at 2 k-points) and 24 s (16 k-points, bands at 4 k-points) on 16 vCPUs.", "HSE06+SOC single point with band energies (15 atoms, 9 k-points, bands at 2 k-points): 37 s on 32 vCPUs (AMD EPYC).", "Together these used 29 vCPU-minutes."]}}